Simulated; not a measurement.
{"formula": "BiCrO3", "space_group": "P2_1/c", "property": "band gap", "method": {"name": "HSE06, without phonons or spin–orbit coupling, but for the values that name the coupling", "program": "dft", "known_error": "In our tests on 44 magnetic insulators of 3d metals, HSE06 missed the measured gap, mostly an edge of absorption, by 0.7 eV on average, and was usually too wide."}, "notes": ["HSE06's band edges were sought on its k-mesh, at points where the ground state's bands lie at or near their edges, and where its own levels pointed to a narrower gap. So a place that symmetry doesn't fix is usually taken from those bands, and is only rough.", "Excitations within a partly filled d shell can absorb light far below this gap.", "That is with the moments along c, and is only an estimate, since a magnet's band edges may be other states in the two methods.", "Coordinates of k are in the reciprocal axes of the conventional cell.", "The remaining notes are on the crystal's structure and ground state.", "r²SCAN+U can choose the wrong magnetic order, or give one to a crystal that really has none."], "caution": "The crystal's structure or ground state is in some doubt; see the notes after the results.", "values": {"band_gap_eV": 2.86, "gap_type": "indirect", "valence_top_at": "zone-boundary point k = (0.5, 0.5, 0)", "conduction_bottom_at": "near k = (0.48, 0.33, −0.01)", "least_direct_gap_eV": 2.92, "least_direct_gap_at": "near k = (0.48, 0.33, −0.01)", "band_gap_with_spin_orbit_eV": 2.66, "sizes_of_the_largest_moments_within_atomic_spheres_μB": {"Cr": 2.39}}, "measured": ["Measured on BiCrO3 (C2/c): band gap 2.7 eV (approximate value).", "Measured on BiCrO3 (monoclinic distorted perovskite, C2/c): ordered moment 2.55 μB (powder, for Cr, neutron diffraction)."], "structure": {"cell": {"a": 7.147, "b": 5.035, "c": 7.182, "beta": 104.08}, "sites": [["Bi", "4e", 0.1535, 0.2646, 0.1553], ["Cr", "4e", 0.4251, 0.7531, 0.0571], ["O", "4e", 0.1691, 0.6188, 0.5473], ["O", "4e", 0.3114, 0.0936, 0.4403], ["O", "4e", 0.4388, 0.5667, 0.3117]], "relaxed_in": "r²SCAN+U (U = 1 eV on Cr)", "starting_structure": "a calculated one from the Alexandria database"}, "ground_state": {"method": "r²SCAN+U", "program": "dft", "energy_above_hull_meV_per_atom": 42, "band_gap_eV": 1.92, "band_gap_with_spin_orbit_eV": 1.72, "magnetic_order": "antiferromagnetic"}, "notes_on_the_results": {"notes": ["At their nearest, the two edges' k-points lie 0.22 Å⁻¹ apart.", "The gap with spin–orbit coupling is HSE06's, less the 0.20 eV that the coupling takes from the gap in r²SCAN+U on this structure.", "The remaining notes are on the crystal's structure and ground state.", "Another structure of this formula, one from the Materials Project in space group Pnma, lies 22 meV per atom below the crystal.", "Another structure of this formula, a measured one (COD 4004038) in space group C2/c, lies 22 meV per atom below the crystal."]}, "run_times": {"this_property": ["HSE06 single point with band energies (20 atoms, 24 k-points, bands at 8 k-points, spin-polarised): 60 s on 16 vCPUs (AMD EPYC)."]}}